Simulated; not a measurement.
{"film": "porous organosilicate glass (SiCOH) with two methyl groups to three Si", "guest": "Co", "charge": "+1", "method": "Plane-wave PAW DFT in our DFT code, at Γ, in fixed periodic cells with one added atom of the guest. Many starts were proposed by a learned potential, and r²SCAN found every structure here, with a cutoff of 330 eV, coarse grids and a held total spin. Energies are single points at those structures, with a free spin and the program's search for lower electronic states, in r²SCAN, r²SCAN+rVV10 and PBEsol at 570 eV, and in HSE06 and DD-PBE0 at 510 eV. (The cutoffs are smooth, and the program's warnings quote their upper ends, 10% higher.) Another method may prefer another site, spin or path than r²SCAN's. DD-PBE0 is PBE0 with 1/ε∞ of exact exchange, here 0.54. A full shell with a wide gap was tested for a magnetic state only in r²SCAN. There is no spin–orbit coupling, and no thermal or zero-point term. A cell's highest filled and lowest empty Kohn–Sham levels are given where they lie at the guest, shifted for its images, which can put them outside the gap.", "cells": "The film is modelled by 5 periodic cells, with no surface, which were chosen from 12 for a low energy and a wide gap. Each was built from chosen groups, with no dangling bond, by Wooten, Winer and Weaire's bond switching on our own rough springs, at a chosen 1.12 g/cm³ and around a pore about 1 nm wide, so its chemistry is assumed, and a deposited film has more defects. The learned potential PET-MAD-S 1.6 then relaxed each, with or without a brief anneal, and kept whichever of 50 or more local disturbances lowered it, and r²SCAN+rVV10 relaxed it to zero stress. This record uses 3 of them.", "check_against_measurements": "This film and charge haven't been checked. In the method's main check, which it missed, singly charged ions' barriers in SiO₂ and As₂Se₃ were about a quarter too low. Six looser comparisons were from 56% too low to 31% too high, and four disputed or doubtful measurements were missed by factors of 2 to 9.", "known_errors": "Cells' barriers scatter by a median 21% of their mean. A missed chain leaves a barrier too high, and a missed site too low. Searched twice as hard from another seed, 11 barriers under 2.8 eV moved by a mean of 7% (37% at worst). Higher ones are usually too high: 11 moved by a mean of 12% (39% at worst), mostly downwards. The RPA, at r²SCAN's structures, differed from 113 full shells' barriers by a mean of 4%, and VASP's r²SCAN from 14 barriers by 1%. In cells four times as large, 9 barriers at charge +1 moved by a mean of 1.4%, and 3 other saddles weren't found again. Real films have rarer and deeper traps, and other defects, than a few small cells do.", "film_alone": {"atoms_in_a_cell": {"Si": 27, "C": 18, "O": 45, "H": 54}, "density_g_per_cm3": 1.29, "r²SCAN_permittivity_at_Γ_as_a_median_of_three_cells": {"static": 2.59, "optical": 1.85}, "gap_at_Γ_eV": {"r²SCAN": 6.39, "r²SCAN+rVV10": 6.26, "PBEsol": 5.65, "HSE06": 7.02, "DD-PBE0": 10.24}}, "definitions": "A cell's barrier is the highest top on the lowest chain of hops found that takes the guest from its lowest site to a site at least 10 Å away, and counts from the lowest site. The search, in r²SCAN, pulled the guest from the low sites in many directions, ran elastic bands between some of them, converged the saddles that mattered, and relaxed to both sides of each. The other methods were run only at the first site and r²SCAN's one or two highest tops, so they can miss their own highest. It's that atom's own barrier, with no field and no other defect. The charge is the whole cell's, and the barrier has no correction for its images. The film's strain energy is that of its atoms as they stand, with the guest taken away, over the untouched film. Its lasting change compares the last site with the first, each emptied and relaxed. Two of the film's atoms count as bonded up to 0.33 Å over their covalent radii's sum, unless both are Si, Ge, B or P and they share two or more N, O or C neighbours. A bond is listed as broken or made only if their distance also changes by over 0.5 Å, and a metal's contacts with metals, Si or Ge aren't listed.", "this_charge's_mean_energy_over_the_stablest_at_mid-gap_eV": {"r²SCAN": 0.0, "HSE06": 0.0}, "mean_barrier_eV": {"r²SCAN": 0.79, "r²SCAN+rVV10": 0.83, "PBEsol": 0.71, "HSE06": 0.77, "DD-PBE0": 0.89}, "methods_spread_percent_of_r²SCAN's": 23, "methods_agree_on_the_cells'_order": true, "rates": {"about": "log₁₀ of the rate a second of such a move, from each method's mean barrier, with an assumed prefactor of 10¹³ a second, no field, and the film and the charge unchanged. An error of 0.2 eV is 1.5 powers of ten at 400 °C.", "100 °C": {"r²SCAN": 2.3, "r²SCAN+rVV10": 1.8, "PBEsol": 3.4, "HSE06": 2.6, "DD-PBE0": 1.0, "r²SCAN's_slowest_and_fastest_cells": [-0.4, 5.1]}, "400 °C": {"r²SCAN": 7.1, "r²SCAN+rVV10": 6.8, "PBEsol": 7.7, "HSE06": 7.2, "DD-PBE0": 6.3, "r²SCAN's_slowest_and_fastest_cells": [5.6, 8.6]}}, "by_cell": {"cell 1": {"search": "168 pulls and 14 bands met 106 sites and 4 converged saddles, in 7,679 force calls, of which the last 4,134 gained little or nothing.", "barrier_eV": {"r²SCAN+rVV10": 0.81, "PBEsol": 0.58, "HSE06": 0.84, "DD-PBE0": 0.92}, "r²SCAN": {"lowest_site": {"film's_bonds_changed": "none", "neighbours_Å": "O 1.99, O 1.99, O 2.17", "guest's_Bader_charge_e": 0.79, "cell's_moment_μB": 2.0, "guest's_Hirshfeld_moment_μB": 1.92, "highest_filled_level": {"over_the_film's_valence_edge_eV": 2.01, "share_on_the_guest": 0.91}, "lowest_empty_level": {"over_the_film's_valence_edge_eV": 4.52, "share_on_the_guest": 0.86}, "film's_strain_energy_eV": 0.53, "atoms_within_3.6_Å_of_the_guest_xyz": "O -1.05 -1.62 0.44; O 0.89 1.21 -1.30; O 1.72 -0.28 1.30; H -1.87 2.22 -0.14; O -1.00 -1.70 -2.21; Si -1.93 -2.10 -0.93; Si 2.10 0.39 -2.12; Si 1.15 -0.23 2.85; Si 0.11 2.69 -1.52; O -0.10 -1.26 2.88; Si -0.93 -2.29 1.97; Si 3.00 -0.93 0.51; O 3.04 -0.24 -0.95; C -1.67 2.46 -1.19; H -2.10 1.66 -1.81; O 1.37 -0.78 -2.97; O 0.62 1.24 3.19; Si 0.48 -2.11 -2.74; O -3.23 -1.14 -1.00"}, "highest_top": {"distance_from_the_lowest_site_Å": 8.6, "film's_bonds_changed_since_then": "none", "neighbours_Å": "H 1.73, H 1.89, O 2.06, O 2.24", "guest's_Bader_charge_e": 0.81, "cell's_moment_μB": 2.0, "guest's_Hirshfeld_moment_μB": 1.87, "highest_filled_level": {"over_the_film's_valence_edge_eV": 1.11, "share_on_the_guest": 0.86}, "lowest_empty_level": {"over_the_film's_valence_edge_eV": 3.77, "share_on_the_guest": 0.8}, "film's_strain_energy_eV": 0.92, "atoms_within_3.6_Å_of_the_guest_xyz": "H 0.97 0.54 1.33; H 1.26 -1.39 0.19; O -1.82 -0.95 0.09; C 1.17 1.57 0.84; O -1.03 1.80 -0.85; H 1.36 0.18 -1.77; C 0.64 -2.24 -0.22; H 2.04 1.52 0.17; Si -1.12 -2.43 0.37; Si -0.20 2.68 0.25; H 0.72 -2.26 -1.31; C 1.35 0.87 -2.63; H 1.52 2.06 1.76; H 1.34 1.90 -2.26; Si -2.18 1.45 -2.00; H 1.21 -3.10 0.17; Si -3.37 -0.29 0.05; O -1.49 0.43 -3.03; O -1.16 -2.73 1.94"}, "hops": [{"top_eV": 0.3, "top_is": "the highest point of a pull or a band, as no saddle converged", "neighbours_at_the_top_Å": "O 2.16, O 2.17, O 2.24", "next_site_eV": 0.07, "neighbours_there_Å": "H 1.87, O 2.09, O 2.10, O 2.16", "guest_moves_Å": 0.4, "film's_largest_move_Å": 1.1}, {"top_eV": 0.35, "neighbours_at_the_top_Å": "H 1.82, O 2.06, O 2.17, Si 2.48, O 2.50", "next_site_eV": 0.15, "neighbours_there_Å": "H 1.87, O 1.99, O 2.04", "guest_moves_Å": 2.1, "film's_largest_move_Å": 0.8, "lesser_sites_passed": 1}, {"top_eV": 0.61, "top_is": "the highest point of a pull or a band, as no saddle converged", "neighbours_at_the_top_Å": "H 1.72, O 2.06, O 2.45, Si 2.64", "next_site_eV": 0.29, "neighbours_there_Å": "H 1.81, O 2.14, O 2.22, O 2.24, O 2.35", "guest_moves_Å": 3.7, "film's_largest_move_Å": 1.2, "lesser_sites_passed": 1}, {"top_eV": 0.6, "top_is": "the highest point of a pull or a band, as no saddle converged", "neighbours_at_the_top_Å": "H 1.73, O 2.04, O 2.15", "next_site_eV": 0.41, "neighbours_there_Å": "H 1.86, H 1.87, H 1.88, O 2.19, O 2.24, O 2.27", "guest_moves_Å": 2.5, "film's_largest_move_Å": 1.8, "lesser_sites_passed": 3}, {"top_is": "the highest point of a pull or a band, as no saddle converged", "neighbours_at_the_top_Å": "H 1.73, H 1.89, O 2.06, O 2.24", "next_site_eV": 0.34, "neighbours_there_Å": "H 1.82, O 2.13, H 2.16, O 2.20, O 2.20", "guest_moves_Å": 2.9, "film's_largest_move_Å": 2.7, "lesser_sites_passed": 2}, {"top_eV": 0.52, "top_is": "a site with next to no barrier beside it", "neighbours_at_the_top_Å": "H 1.77, H 2.06, O 2.09, O 2.17, O 2.32", "next_site_eV": 0.52, "neighbours_there_Å": "H 1.77, H 2.06, O 2.09, O 2.17, O 2.32", "guest_moves_Å": 0.7, "film's_largest_move_Å": 0.9}], "film's_bonds_changed_at_the_end": "none", "lasting_change_in_the_film_eV": 0.0}}, "cell 2": {"search": "276 pulls and 16 bands met 159 sites and 24 converged saddles, in 12,776 force calls, of which the last 4,102 gained little or nothing.", "barrier_eV": {"r²SCAN": 0.99, "r²SCAN+rVV10": 1.09, "PBEsol": 0.93, "HSE06": 0.87, "DD-PBE0": 1.05}, "r²SCAN": {"lowest_site": {"film's_bonds_changed": "none", "neighbours_Å": "O 2.18, O 2.19, O 2.22, O 2.28, O 2.36, O 2.38", "guest's_Bader_charge_e": 0.81, "cell's_moment_μB": 2.0, "guest's_Hirshfeld_moment_μB": 1.89, "highest_filled_level": {"over_the_film's_valence_edge_eV": 2.77, "share_on_the_guest": 0.92}, "film's_strain_energy_eV": 0.67, "atoms_within_3.6_Å_of_the_guest_xyz": "O 1.59 1.46 -0.31; O -1.29 -1.53 0.89; O -0.62 -0.64 -2.03; O 0.40 1.20 1.89; O 1.20 -1.95 0.57; O -1.53 1.51 -1.03; Si -0.89 0.92 -2.41; Si 0.02 -2.15 1.70; Si 1.25 2.33 1.06; Si 1.93 1.72 -1.89; O 0.33 -1.18 2.96; O 0.52 1.67 -2.69; O -3.24 0.15 0.45; Si 1.76 -2.72 -0.76; Si 0.18 0.40 3.32; Si -2.92 -1.34 0.96; Si -2.96 1.60 -0.22; Si -0.69 -2.21 -2.57; O 0.55 -2.94 -1.82"}, "highest_top": {"distance_from_the_lowest_site_Å": 11.1, "film's_bonds_changed_since_then": "none", "neighbours_Å": "H 1.68, O 2.03, O 2.17", "guest's_Bader_charge_e": 0.79, "cell's_moment_μB": 2.0, "guest's_Hirshfeld_moment_μB": 1.9, "highest_filled_level": {"over_the_film's_valence_edge_eV": 1.12, "share_on_the_guest": 0.84}, "lowest_empty_level": {"over_the_film's_valence_edge_eV": 3.42, "share_on_the_guest": 0.65}, "film's_strain_energy_eV": 0.83, "atoms_within_3.6_Å_of_the_guest_xyz": "H 1.22 -0.89 0.73; O -1.57 1.03 -0.77; C 2.09 -0.15 0.49; O 0.77 1.02 -1.76; H -0.74 -1.98 -1.40; Si 2.27 0.85 -1.10; H 2.24 0.45 1.38; Si -0.76 1.44 -2.18; O -1.20 2.21 1.55; Si -2.36 1.79 0.50; H 2.88 -0.92 0.47; H 0.81 -2.09 -2.28; C -0.08 -2.64 -1.98; H -2.93 -0.31 1.64; O 0.98 3.26 0.68"}, "hops": [{"top_eV": 0.69, "top_is": "the highest point of a pull or a band, as no saddle converged", "neighbours_at_the_top_Å": "O 1.96, O 2.11, O 2.19, O 2.20", "next_site_eV": 0.28, "neighbours_there_Å": "H 1.97, O 2.11, O 2.12, O 2.22, O 2.35", "guest_moves_Å": 1.4, "film's_largest_move_Å": 2.2}, {"top_eV": 0.77, "top_is": "the highest point of a pull or a band, as no saddle converged", "neighbours_at_the_top_Å": "H 1.80, O 2.04, O 2.10, O 2.10", "next_site_eV": 0.25, "neighbours_there_Å": "H 1.85, O 2.13, O 2.13, O 2.17", "guest_moves_Å": 3.1, "film's_largest_move_Å": 1.8, "lesser_sites_passed": 1}, {"top_eV": 0.62, "top_is": "the highest point of a pull or a band, as no saddle converged", "neighbours_at_the_top_Å": "H 1.72, H 1.85, O 2.12, O 2.38", "next_site_eV": 0.39, "neighbours_there_Å": "H 1.77, O 2.09, O 2.18, O 2.44", "guest_moves_Å": 1.2, "film's_largest_move_Å": 0.8, "lesser_sites_passed": 1}, {"top_eV": 0.56, "top_is": "the highest point of a pull or a band, as no saddle converged", "neighbours_at_the_top_Å": "H 2.10, O 2.10, O 2.10", "next_site_eV": 0.33, "neighbours_there_Å": "O 2.12, O 2.13, O 2.24, O 2.35", "guest_moves_Å": 3.8, "film's_largest_move_Å": 0.9, "lesser_sites_passed": 3}, {"top_eV": 0.99, "neighbours_at_the_top_Å": "H 1.68, O 2.03, O 2.17", "next_site_eV": 0.64, "neighbours_there_Å": "H 1.71, O 2.19, O 2.21, O 2.23, O 2.27", "guest_moves_Å": 6.3, "film's_largest_move_Å": 2.1, "lesser_sites_passed": 6}], "film's_bonds_changed_at_the_end": "none", "lasting_change_in_the_film_eV": -0.09}}, "cell 3": {"search": "185 pulls and 10 bands met 114 sites and 21 converged saddles, in 8,579 force calls, of which the last 4,430 gained little or nothing.", "barrier_eV": {"r²SCAN": 0.58, "r²SCAN+rVV10": 0.59, "PBEsol": 0.63, "HSE06": 0.6, "DD-PBE0": 0.69}, "r²SCAN": {"lowest_site": {"film's_bonds_changed": "none", "neighbours_Å": "H 1.79, O 2.08, O 2.14, O 2.15", "guest's_Bader_charge_e": 0.81, "cell's_moment_μB": 2.0, "guest's_Hirshfeld_moment_μB": 1.9, "highest_filled_level": {"over_the_film's_valence_edge_eV": 1.85, "share_on_the_guest": 0.88}, "lowest_empty_level": {"over_the_film's_valence_edge_eV": 4.55, "share_on_the_guest": 0.56}, "film's_strain_energy_eV": 0.77, "atoms_within_3.6_Å_of_the_guest_xyz": "H 0.85 -0.89 -1.29; O -1.28 -0.08 1.64; O -0.86 1.57 -1.18; O 1.75 0.63 1.07; C 1.13 -0.12 -2.09; Si 0.64 1.66 -1.85; O 0.80 -1.44 2.31; Si -0.80 -1.42 2.50; O 1.65 2.42 -0.83; H 0.66 -0.54 -2.99; H 2.21 -0.22 -2.18; Si 2.06 -0.40 2.35; Si -2.22 1.28 1.90; Si 2.64 1.82 0.31; O -2.86 1.65 0.46; Si -2.41 2.15 -1.01; O -1.42 -2.70 1.76; O -1.16 2.45 2.31"}, "highest_top": {"distance_from_the_lowest_site_Å": 10.0, "film's_bonds_changed_since_then": "none", "neighbours_Å": "H 1.73, H 1.93, O 2.00, O 2.21", "guest's_Bader_charge_e": 0.8, "cell's_moment_μB": 2.0, "guest's_Hirshfeld_moment_μB": 1.88, "highest_filled_level": {"over_the_film's_valence_edge_eV": 1.16, "share_on_the_guest": 0.85}, "lowest_empty_level": {"over_the_film's_valence_edge_eV": 3.8, "share_on_the_guest": 0.75}, "film's_strain_energy_eV": 0.9, "atoms_within_3.6_Å_of_the_guest_xyz": "H 1.40 0.17 1.01; H -0.68 -1.38 1.17; O -1.06 -0.50 -1.62; C 1.54 1.27 0.70; O -1.21 1.57 0.98; H 2.05 1.32 -0.26; C -1.56 -1.88 0.69; Si -2.38 -0.99 -0.71; Si 0.13 2.51 0.91; O 1.05 0.39 -2.83; H 2.28 1.52 1.46; H -1.21 -2.87 0.38; Si -0.31 -0.43 -3.10; O -3.16 0.34 -0.20; Si -2.87 1.57 0.83; H -2.26 -2.01 1.53; O -0.06 3.46 -0.39; H 3.41 -0.51 -0.85"}, "hops": [{"top_eV": 0.57, "neighbours_at_the_top_Å": "H 1.88, H 2.02, O 2.09, O 2.13", "next_site_eV": 0.25, "neighbours_there_Å": "H 1.91, H 1.94, H 1.97, O 2.11, O 2.25", "guest_moves_Å": 5.4, "film's_largest_move_Å": 1.0, "lesser_sites_passed": 5}, {"top_eV": 0.47, "neighbours_at_the_top_Å": "H 1.79, O 2.10, H 2.11", "next_site_eV": 0.0, "neighbours_there_Å": "O 1.93, O 1.98, O 2.27", "guest_moves_Å": 2.9, "film's_largest_move_Å": 2.4, "lesser_sites_passed": 6}, {"top_eV": 0.28, "neighbours_at_the_top_Å": "O 2.05, H 2.07, O 2.14, O 2.26, O 2.50", "next_site_eV": 0.03, "neighbours_there_Å": "H 1.79, O 2.09, O 2.17, O 2.17", "guest_moves_Å": 2.7, "film's_largest_move_Å": 2.2, "lesser_sites_passed": 1}, {"top_eV": 0.34, "top_is": "the highest point of a pull or a band, as no saddle converged", "neighbours_at_the_top_Å": "H 1.84, H 1.86, O 2.13, O 2.17, O 2.38", "next_site_eV": 0.12, "neighbours_there_Å": "O 2.08, O 2.14, O 2.21, O 2.22", "guest_moves_Å": 3.7, "film's_largest_move_Å": 1.8, "lesser_sites_passed": 3}, {"top_eV": 0.26, "neighbours_at_the_top_Å": "O 2.02, O 2.06, O 2.17", "next_site_eV": 0.12, "neighbours_there_Å": "O 1.92, O 1.97, O 2.22", "guest_moves_Å": 1.0, "film's_largest_move_Å": 0.8}, {"top_eV": 0.58, "neighbours_at_the_top_Å": "H 1.73, H 1.93, O 2.00, O 2.21", "next_site_eV": 0.44, "neighbours_there_Å": "H 1.77, H 1.78, O 2.13, O 2.14", "guest_moves_Å": 3.2, "film's_largest_move_Å": 2.8, "lesser_sites_passed": 3}], "film's_bonds_changed_at_the_end": "none", "lasting_change_in_the_film_eV": 0.0}}}, "doubts": ["Some of these results are doubtful; see the notes after them."], "notes_on_the_results": {"doubts": ["The highest top in cell 1 is the highest point of a pull or a band, as no saddle converged, so it's rough, and more often too high than too low.", "In cell 2 a clearly lower chain goes 9.5 Å, so the barrier depends much on the distance that is asked."]}, "run_times": ["further relaxations at one charge, in r²SCAN at the searches' cutoff, in our DFT code, 3 runs (145 atoms): 2,073 to 4,347 s each on 16 vCPUs (AMD EPYC, AMD EPYC 9755).", "a stretch of the search for hops, in r²SCAN at the searches' cutoff, in our DFT code, 6 runs (145 atoms): 7,818 to 15,279 s each on 16 vCPUs (Intel Xeon).", "a stretch of the search for hops, in r²SCAN at the searches' cutoff, in our DFT code, 4 runs (145 atoms): 1,461 to 2,675 s each on one H100.", "bands that could complete a lower chain, in r²SCAN at the searches' cutoff, in our DFT code, 3 runs (145 atoms): 124 to 225 s each on one H100.", "single points in r²SCAN, with the search for lower states, in our DFT code, 11 runs (144 to 145 atoms): 53 to 2,885 s each on 8 vCPUs (AMD EPYC, AMD EPYC 9755, Intel Xeon, Intel Xeon 6975P-C).", "single points in r²SCAN, then r²SCAN+rVV10, then PBEsol, with the search for lower states, in our DFT code, 8 runs (145 atoms): 191 to 853 s each on 8 vCPUs (AMD EPYC, AMD EPYC 9755, Intel Xeon).", "single points in HSE06, then DD-PBE0, with the search for lower states, in our DFT code, 8 runs (145 atoms): 47 to 76 s each on one H100.", "relaxations of the film with the guest taken out, in r²SCAN at the searches' cutoff, in our DFT code, 3 runs (144 atoms): 153 to 251 s each on 4 vCPUs (AMD EPYC, AMD EPYC 9755)."]}